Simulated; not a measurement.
{"fragment": "SiH(CH3)3", "formula": "SiC3H10", "face": "W(110)", "about": "Part of a network of reactions for the thermal atomic layer deposition of W on itself. The slab was cut from the crystal at rev-vdW-DF2's lattice (a = 3.172 Å), and is 6.7 Å thick, with its lowest 50% of atoms held. In rev-vdW-DF2's tests of this slab with Cl, CO and an adatom, a finer k-mesh than the energies' moved an energy of adsorption by up to 0.04 eV (2.1%), a wider cell (where the site was the same) by 0.010 eV (0.5%), and more held layers by 0.02 eV (0.8%), where the percentages are of those energies' mean size.", "method": "Plane-wave PAW DFT. rev-vdW-DF2 made the structures and vibrations, from starts that learned potentials proposed, and r²SCAN+rVV10, optB88-vdW and RPBE are single points on those structures. optB88-vdW is close kin to rev-vdW-DF2, so their agreement shows little, and RPBE has no dispersion, so it binds large fragments too weakly. A star marks what is adsorbed. Each fragment is alone in its cell on a clean face, where a film that grows is crowded and rough. Energies are electronic, with no zero-point energy unless they say so. The slab is W64, with its lowest 32 atoms held, in a cell of 1.14 nm² by 25 Å, with a dipole correction. Its k-mesh is 3×3 for structures and 3×3 for energies, which are extrapolated from a Gaussian smearing of 0.2 eV. Each energy had a search for lower electronic states. rev-vdW-DF2's also tested for a magnet, and the other methods have spin only where it found one. Free molecules and solids were relaxed in rev-vdW-DF2 too, in cells and meshes of their own, and each method has one cutoff for them and the slab. Atoms count as bonded within 1.22 times the sum of their covalent radii plus 0.1 Å, and hollows of different stacking aren't told apart. Wavenumbers are with the slab held still, so by the reduced mass the stretch of a bond to one of its atoms is too low, by up to about half where that atom is much the lighter.", "search": "The learned potential PET-MAD relaxed 112 starts, which were made by bringing the free molecule down onto the face, so a form that lies behind a barrier isn't among them. It then tried 64 changes to the lowest. Another learned potential relaxed 144 more starts. DFT relaxed 5 of the proposed structures.", "known_errors": ["Against 9 binding energies of H, O and small molecules on Ru, Rh and Ir, derived from measurements, the mean absolute error was 0.33 eV (29% of the mean size) in rev-vdW-DF2, 0.49 (43%) in r²SCAN+rVV10, 0.33 (29%) in optB88-vdW and 0.29 (25%) in RPBE. In rev-vdW-DF2, all of them were too strong. RPBE's error is mostly that of NH₃ and two alkanes, which it binds too weakly or not at all. In rev-vdW-DF2, 7 differences between them of over 0.2 eV (0.61 on average) were 25% off, and 100% had the right sign. So rev-vdW-DF2 missed our pass mark (0.2 eV and 25%, with differences under 50% off and 85% right in sign). Trends between faces are barely tested. No measured case had a halogen, a precursor or a large ligand, or was on Mo or a compound.", "A random 75 early fragments were searched again, about three times as hard and from another seed. In rev-vdW-DF2 that found a state over 0.1 eV lower (3% of a mean formation energy) in 6 of them, by at most 0.8 eV. The larger ones among them had had about 50 to 65 starts on PET-MAD, where later ones have 112."], "first_starts_that_became_something_else_on_PET-MAD": {"Si(CH3)3* + H*": 16}, "run_times": ["a search for a fragment's poses with the learned potential PET-MAD (78 atoms): 520 s on 16 vCPUs (Intel Xeon).", "relaxations with a learned potential, and not DFT (78 atoms): 19 s on one shared H100.", "rev-vdW-DF2 relaxation of a slab, 6 runs (64 to 78 atoms): 78 to 2,318 s each on 16 vCPUs (AMD EPYC, Intel Xeon).", "rev-vdW-DF2 single point on a slab, with a search for lower electronic states, 2 runs (64 atoms): 122 to 322 s each on 16 vCPUs (AMD EPYC, Intel Xeon).", "r²SCAN+rVV10 single point on a slab, with a search for lower electronic states (64 atoms): 151 s on 16 vCPUs (AMD EPYC).", "optB88-vdW single point on a slab, with a search for lower electronic states (64 atoms): 45 s on 16 vCPUs (AMD EPYC).", "RPBE single point on a slab, with a search for lower electronic states (64 atoms): 29 s on 16 vCPUs (AMD EPYC)."]}